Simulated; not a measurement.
{"formula": "LiIn2S3I", "space_group": "Cm", "property": "spin–orbit splittings at the band edges", "method": {"name": "r²SCAN with spin–orbit coupling", "program": "dft", "known_error": "In our tests on 11 semiconductors with no atom heavier than tellurium, r²SCAN's split-off energies were typically 5% under the measured ones (in Carrier and Wei, arXiv:cond-mat/0403409), while its gaps are usually too narrow, and its spin splittings have had only one test against measurement (Sakano et al., arXiv:1205.3005)."}, "notes": ["The bands, and so the gap, were made self-consistent with spin–orbit coupling, with no atom moved.", "The remaining notes are on the crystal's structure and ground state.", "The gap in r²SCAN+rVV10 is typically 20 to 30% too narrow, by our tests."], "values": {"r²SCAN_gap_without_the_coupling_eV": 1.73, "r²SCAN_gap_with_the_coupling_eV": 1.65, "valence_top_at": "Γ", "conduction_bottom_at": "Γ", "valence_spin_splitting_meV": 0, "valence_spin_splitting_coefficient_α_eV_Å": 0.17, "conduction_spin_splitting_meV": 0, "conduction_spin_splitting_coefficient_α_eV_Å": 0.2}, "structure": {"cell": {"a": 13.418, "b": 3.979, "c": 7.119, "beta": 99.52}, "sites": [["Li", "2a", 0, 0, 0], ["In", "2a", 0.2673, 0, 0.7323], ["In", "2a", 0.5106, 0, 0.4942], ["S", "2a", 0.4524, 0, 0.8083], ["S", "2a", 0.7025, 0, 0.5371], ["S", "2a", 0.9495, 0, 0.3118], ["I", "2a", 0.2068, 0, 0.0783]], "relaxed_in": "r²SCAN+rVV10", "starting_structure": "a calculated one, made by putting other elements into a structure from the Materials Project or the Crystallography Open Database and relaxing it with the learned potential PET-OMat"}, "ground_state": {"method": "r²SCAN+rVV10", "program": "dft", "energy_above_hull_meV_per_atom": 47, "magnetic_order": "none"}, "notes_on_the_results": {"notes": ["Without the coupling, neither edge is a threefold level that lies clear of the other bands, so no split-off energy is given.", "Spins at the valence edge: the band's two branches lie within 1 meV of each other. Near Γ they part by 2αk, with a linear coefficient α of 0.17 eV Å along [0 1 0], 0.06 roughly along [1 0 3], and next to nothing at right angles to both. The spins keep mostly to one axis, roughly along [1 0 1]. Their component along it makes up 92% of their squared length, with each direction of k weighted by its splitting squared. Rashba's pattern makes up 73% of the spins' squared length, with the same weights.", "Spins at the conduction edge: the band's two branches lie within 1 meV of each other. Near Γ they part by 2αk, with a linear coefficient α of 0.20 eV Å across [1 0 −3] and next to nothing along it. The spins circle round the point at right angles to k, in Rashba's pattern. Their component along any one axis makes up at most 55% of their squared length, with each direction of k weighted by its splitting squared. Rashba's pattern makes up 98% of the spins' squared length, with the same weights."]}, "run_times": {"this_property": ["r²SCAN single point, 2 runs (7 atoms): 10 s (60 k-points) and 23 s (225 k-points) on 4 vCPUs (Intel Xeon).", "r²SCAN single point with band energies, 2 runs (7 atoms, 60 k-points): 13 s (bands at 21 k-points) and 24 s (bands at 109 k-points) on 4 vCPUs (Intel Xeon).", "r²SCAN+SOC single point with band energies (7 atoms, 60 k-points, with a search for the band edges over many further k-points): 18 s on 16 vCPUs (Intel Xeon).", "Together these used 9.5 vCPU-minutes."]}}